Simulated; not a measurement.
{"material": "HfSe₂ on WTeS", "family": "stacked monolayers of transition-metal dichalcogenides", "design": {"first": "WTeS", "second": "HfSe2"}, "what": "The band offsets of one monolayer on another. The barrier for an electron is the second sheet's conduction edge less the first's, and for a hole the first's valence edge less the second's. Where a sheet's two faces are of different elements, the one named last faces the other sheet. A polar sheet's free structure may be given either way up. No sheet's stability was tested. Structures are Cartesian, in Å.", "method": "Each free sheet is relaxed in r²SCAN+rVV10 within its structure type, after a rough relaxation in PBEsol. Its band edges against the vacuum are HSE06's, with r²SCAN's shift by spin–orbit coupling. A slightly strained common cell, relaxed in r²SCAN+rVV10, adds the dipole that joining makes. It stands for a twisted or incommensurate stack, on which the spacing and binding depend. The sheets' mixing of states and screening of each other are left out, as are excitons, and an alloy is one ordered cell. All is in VASP, without spin polarisation.", "check_against_measurements": {"summary": "Five measured barriers for electrons, all between dichalcogenides of Mo, W or Pt, were missed by 0.07 eV on average, and the difference between two that share a sheet by 0.13 eV, against 0.29 for predicting no change. Three are differences of excitons' energies that neglect their binding, so are probably too small (Baranowski 2017, Catanzaro 2023, Zhao 2024), one is converted from a valence offset (Li 2021, with Goryca 2019's gaps), and the only one from tunnelling spectra was missed by 0.26 eV (Zhang 2025). No polar sheet, no sheet of Zr, Hf or Pd, and no gap or binding energy was checked.", "properties": {"barrier for electrons": {"bar": "missed, with only five measured junctions and four independent changes, where it asks for six of each (their error in a change was 0.13 eV, against 0.29 for predicting none)", "least_change_taken_as_resolved": "0.3 eV"}}, "failed": {"barrier for holes": "an error in a change of 1.12 eV, against a bar of 0.35 and 1.07 for predicting no change, mostly through three doubtful measurements among nine"}}, "caution": "Some of these results are doubtful; see the notes after them.", "first": {"name": "WTeS", "formula": "WTeS", "structure_type": "trigonal prisms, like MoS₂", "edges_against_the_facing_vacuum_eV": {"r2SCAN": {"valence": -5.868, "conduction": -4.512}, "HSE06": {"valence": -6.12, "conduction": -4.383}, "HSE06_with_spin_orbit_shift": {"valence": -6.078, "conduction": -4.428}}, "edges_in_this_cell's_zone": ["0.06 Å⁻¹ from Γ", "K"], "gap_eV": 1.649, "least_direct_gap_eV": 1.746, "vacuum_rise_from_far_to_facing_side_eV": 1.481, "before_relaxing": {"symbols": ["S", "W", "Te"], "cell": [[3.1702, 0.0, 0.0], [-1.5851, 2.745474, 0.0], [0.0, 0.0, 17.635568]], "positions": [[0.0, 1.830316, 7.0], [0.0, 0.0, 8.583144], [0.0, 1.830316, 10.635568]]}, "relaxed": {"symbols": ["S", "W", "Te"], "cell": [[3.349885, 0.0, 0.0], [-1.674943, 2.901086, 0.0], [0.0, 0.0, 17.371237]], "positions": [[-0.0, 1.934057, 7.0], [-0.0, 0.0, 8.476005], [-0.0, 1.934057, 10.371237]]}}, "second": {"name": "HfSe2", "formula": "HfSe2", "structure_type": "octahedra, like CdI₂", "edges_against_the_facing_vacuum_eV": {"r2SCAN": {"valence": -5.887, "conduction": -4.928}, "HSE06": {"valence": -6.115, "conduction": -4.794}, "HSE06_with_spin_orbit_shift": {"valence": -5.924, "conduction": -4.792}}, "edges_in_this_cell's_zone": ["Γ", "M"], "gap_eV": 1.132, "least_direct_gap_eV": 2.052, "vacuum_rise_from_far_to_facing_side_eV": -0.0, "before_relaxing": {"symbols": ["Se", "Hf", "Se"], "cell": [[3.861, 0.0, 0.0], [-1.9305, 3.343724, 0.0], [0.0, 0.0, 17.046895]], "positions": [[-0.0, 2.229149, 7.0], [0.0, 0.0, 8.523448], [1.9305, 1.114575, 10.046895]]}, "relaxed": {"symbols": ["Se", "Hf", "Se"], "cell": [[3.752469, 0.0, 0.0], [-1.876235, 3.249734, 0.0], [0.0, 0.0, 17.114778]], "positions": [[-0.0, 2.166489, 7.0], [-0.0, 0.0, 8.557389], [1.876235, 1.083245, 10.114778]]}}, "alignment": "type I, with both carriers lowest in HfSe₂", "barriers_from_first_into_second_eV": {"electron": -0.365, "hole": -0.153}, "stack": {"principal_strains": [[-0.0148, -0.0148], [0.0155, 0.0155]], "spacing_A": 3.397, "rigid_binding_meV_per_A2": 15.6, "rise_of_second_sheet_by_the_dipole_eV": -0.001, "before_relaxing": {"symbols": ["S", "W", "Te", "S", "W", "Te", "S", "W", "Te", "S", "W", "Te", "Se", "Hf", "Se", "Se", "Hf", "Se", "Se", "Hf", "Se"], "cell": [[6.600378, 0.0, 0.0], [-3.300189, 5.716096, 0.0], [0.0, 0.0, 23.825015]], "positions": [[0.0, 1.905365, 10.371237], [0.0, 0.0, 8.895232], [0.0, 1.905365, 7.0], [-1.650095, 4.763413, 10.371237], [-1.650095, 2.858048, 8.895232], [-1.650095, 4.763413, 7.0], [3.300189, 1.905365, 10.371237], [3.300189, 0.0, 8.895232], [3.300189, 1.905365, 7.0], [1.650095, 4.763413, 10.371237], [1.650094, 2.858048, 8.895232], [1.650095, 4.763413, 7.0], [2.510126, 0.17, 16.825015], [3.610189, 2.075365, 15.267626], [1.410062, 2.075365, 13.710237], [-0.790063, 2.075366, 16.825015], [0.31, 3.980731, 15.267626], [-1.890127, 3.980731, 13.710237], [2.510126, 3.980731, 16.825015], [0.31, 0.17, 15.267626], [4.710251, 0.17, 13.710237]]}, "relaxed": {"symbols": ["S", "W", "Te", "S", "W", "Te", "S", "W", "Te", "S", "W", "Te", "Se", "Hf", "Se", "Se", "Hf", "Se", "Se", "Hf", "Se"], "cell": [[6.600378, 0.0, 0.0], [-3.300189, 5.716096, 0.0], [0.0, 0.0, 23.873758]], "positions": [[-0.004058, 1.9056, 10.411895], [-0.000968, 0.00046, 8.917142], [-0.000578, 1.905346, 7.000683], [-1.648482, 4.76786, 10.404369], [4.949098, 2.859199, 8.917197], [-1.650024, 4.763887, 7.0], [3.30115, 1.905768, 10.415406], [3.302835, 0.001238, 8.916637], [3.3002, 1.905395, 7.000698], [1.65106, 4.758539, 10.408376], [1.649698, 2.855151, 8.917393], [1.650147, 4.762689, 7.000504], [2.509101, 0.169528, 16.87265], [3.610339, 2.07539, 15.338833], [1.412919, 2.076554, 13.803484], [-0.78946, 2.074771, 16.873758], [0.310061, 3.98008, 15.336488], [-1.890428, 3.976086, 13.811192], [2.508493, 3.980992, 16.872968], [0.309752, 0.170401, 15.335127], [4.710654, 0.174562, 13.806187]]}}, "notes_on_the_results": {"warnings": ["One barrier is too near zero for this method to settle the type of alignment."]}, "run_times": ["r²SCAN+rVV10 relaxation of a free sheet in VASP, on 10×10 k-points (3 atoms): 247 s on 16 vCPUs (Intel Xeon).", "r²SCAN and HSE06 bands of a free sheet in VASP, on 18×18 k-points (3 atoms): 421 s on 16 vCPUs (AMD EPYC).", "r²SCAN bands of a free sheet with spin–orbit coupling in VASP, on 36×36 k-points (3 atoms): 406 s on 16 vCPUs (Intel Xeon).", "r²SCAN+rVV10 relaxation of a free sheet in VASP, on 9×9 k-points (3 atoms): 416 s on 16 vCPUs (AMD EPYC).", "r²SCAN and HSE06 bands of a free sheet in VASP, on 12×12 k-points (3 atoms): 106 s on 16 vCPUs (Intel Xeon).", "r²SCAN bands of a free sheet with spin–orbit coupling in VASP, on 24×24 k-points (3 atoms): 241 s on 16 vCPUs (AMD EPYC).", "r²SCAN+rVV10 search for the stack's spacing in VASP, on 4×4 k-points (21 atoms): 841 s on 16 vCPUs (Intel Xeon).", "r²SCAN+rVV10 relaxation of the stack in VASP, on 4×4 k-points (21 atoms): 749 s on 16 vCPUs (AMD EPYC).", "r²SCAN+rVV10 energy and dipole of the stack in VASP, on 4×4 k-points (21 atoms): 297 s on 16 vCPUs (AMD EPYC).", "r²SCAN+rVV10 energy and dipole of the stack's lower sheet in VASP, on 4×4 k-points (12 atoms): 247 s on 16 vCPUs (Intel Xeon).", "r²SCAN+rVV10 energy and dipole of the stack's upper sheet in VASP, on 4×4 k-points (9 atoms): 159 s on 16 vCPUs (Intel Xeon)."]}